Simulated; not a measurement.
{"formula": "Fr2PaCl6", "space_group": "P-3m1", "property": "relaxed structure and formation energy", "method": {"name": "r²SCAN+rVV10", "program": "dft", "known_error": "On compounds of Pa to Cm in our tests, with or without rVV10, it missed over 50 measured formation enthalpies by 0.07 to 0.08 eV per atom and 147 volumes by 2.2% on average."}, "notes": ["The values with spin–orbit coupling rest on a further run, with no atom moved and the spins started along c. All the others leave it out. With Pa to Cm we haven't tested the coupling's effect on the formation energy against measurement, and it can differ much between functionals and between programs.", "The hull is built from a list of measured and predicted phases of these elements, in the same method. Most of those were relaxed by a learned potential and then loosely by DFT, which in a few left the potential's cell as it was.", "Our list of phases has no other structure of this formula, so none was compared.", "Nearly all the compounds of Fr from which the hull is built are copies of like elements' compounds, so a missing competing phase is likelier than usual.", "Few compounds of Pa have been made, so a missing competing phase is likelier than usual.", "A partly filled 5f shell has several states in r²SCAN, and a calculation can end in one that is up to 0.1 eV per atom above the lowest, with another gap and another ranking of the magnetic orders.", "The moments on protactinium are the spins alone, without the orbital moment, which opposes the spin and is usually as large or larger. The real moments on protactinium, and their order, may be quite different, or they may vanish.", "Francium and protactinium have no stable isotopes, so this crystal is radioactive.", "With spin–orbit coupling a gap in r²SCAN+rVV10 is usually too narrow, so it needn't be nearer the real one than the gap without.", "r²SCAN+rVV10 can choose the wrong magnetic order, or give one to a crystal that really has none."], "caution": "Some of these results are doubtful; see the notes after them.", "values": {"formation_energy_eV_per_atom": -2.41, "energy_above_hull_meV_per_atom": 0, "band_gap_eV": 1.29, "gap_is_direct": true, "least_direct_gap_eV": 1.29, "density_g_per_cm3": 4.95, "volume_Å3_per_atom": 33.18, "magnetic_order": "ferromagnetic", "kind_of_order_is_decided_in_this_method": false, "net_moment_μB_per_formula_unit": 1.0, "formation_energy_with_spin_orbit_eV_per_atom": -2.407, "band_gap_with_spin_orbit_eV": 1.06, "dimensions_of_bonding": 3, "is_polar": false, "nearest_neighbours_Å": {"Pa–Cl": 2.65, "Fr–Cl": 3.68}, "neighbours": {"Fr": "12 Cl (3 at 3.68, 3 at 3.75 and 6 at 3.77 Å) [FrCl₁₂ anticuboctahedron]", "Pa": "6 Cl at 2.65 Å [PaCl₆ octahedron]", "Cl": "1 Pa at 2.65 Å and 4 Fr (1 at 3.68, 1 at 3.75 and 2 at 3.77 Å)"}, "lowest_mixture_of_other_formulas": [{"formula": "PaCl4", "space_group": "I4_1/amd", "share_of_atoms": 0.556, "formation_energy_eV_per_atom": -2.295, "structure_is_from": "the Materials Project"}, {"formula": "FrCl", "space_group": "Pm-3m", "share_of_atoms": 0.444, "formation_energy_eV_per_atom": -2.266, "structure_is_by_analogy": true}], "energy_above_that_mixture_meV_per_atom": -128}, "structure": {"cell": {"a": 7.545, "c": 6.057}, "sites": [["Fr", "2d", "1/3", "2/3", 0.2651], ["Pa", "1a", 0, 0, 0], ["Cl", "6i", 0.1685, 0.8315, 0.7577]], "relaxed_in": "r²SCAN+rVV10", "before_relaxation": {"source": "a guess, made by putting other elements into another crystal's structure, with its cell estimated from like compounds, by learned potentials and a fit to DFT's volumes", "space_group": "P-3m1", "cell": {"a": 7.645, "c": 6.215}, "sites": [["Fr", "2d", "1/3", "2/3", 0.2707], ["Pa", "1a", 0, 0, 0], ["Cl", "6i", 0.1685, 0.8315, 0.7596]]}}, "notes_on_the_results": {"notes": ["DFT reaches this structure both by itself and after a learned potential has taken the relaxation's first steps. No distortion of lower symmetry was looked for, except any that an order of spins or orbitals brings, so the crystal may be unstable against one.", "The lowest orders that were compared lie within 1 meV per magnetic atom of each other, so in this method the crystal would order only below about 10 K, if at all, unless other pairs of spins couple more strongly.", "The formation energy is relative to bcc Fr (a calculated form, as the solid has never been made), tetragonal Pa and Cl₂ molecules.", "The relaxed crystal is itself among the listed phases, one built by analogy with a form of Cs₂UCl₆.", "The magnetic order is undecided, since the lowest states are too close to rank with confidence.", "The band gap is direct, at M. Both edges of the gap belong to the majority spin. The valence bands are as high at K, to within 0.01 eV. r²SCAN puts the filled 5f levels of protactinium too high and the empty ones too low, so the real gap may be much wider than r²SCAN's, as it was by 1.5 to 2 eV in our tests of three dioxides."]}, "run_times": {"relaxation_and_ground_state": ["The learned potential PET-MAD, first guess at the structure, which DFT may not use (9 atoms): 7 s on 4 vCPUs (AMD EPYC).", "r²SCAN+rVV10 single point, 7 runs: from 17 s (9 atoms, 36 k-points, light settings) to 89 s (9 atoms, 150 k-points, spin-polarised) on 4 vCPUs (Intel Xeon), summing to 5.6 min.", "r²SCAN+rVV10 single point, 4 runs (spin-polarised): from 15 s (9 atoms, 180 k-points) to 45 s (18 atoms, 90 k-points) on 16 vCPUs (Intel Xeon), summing to 1.8 min.", "r²SCAN+rVV10 relaxation, 2 runs (9 atoms, 36 k-points, spin-polarised): 39 s (5 steps) and 39 s (4 steps) on 16 vCPUs (Intel Xeon).", "r²SCAN+rVV10 single point with band energies, 2 runs (9 atoms, 180 k-points, spin-polarised): 25 s (bands at 40 k-points) and 36 s (bands at 9 k-points) on 16 vCPUs (Intel Xeon).", "r²SCAN+rVV10 single point with band energies (9 atoms, 36 k-points, bands at 12 k-points, spin-polarised): 51 s on 4 vCPUs (Intel Xeon).", "r²SCAN+rVV10+SOC single point with band energies, 2 runs (9 atoms, 36 k-points): 65 s (bands at 12 k-points) and 3.6 min (with a search for the band edges over many further k-points) on 16 vCPUs (Intel Xeon).", "Together these used 2.8 vCPU-hours."]}}